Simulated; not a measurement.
{"formula": "EuSe2", "space_group": "I4/mcm", "property": "relaxed structure and ground state", "method": {"name": "revPBE+D3", "program": "dft", "in_general": "The crystal is relaxed with density functional theory in a plane-wave PAW code, using revPBE+D3, with spin. That is revPBE, a GGA functional, with the D3(BJ) correction for dispersion forces. DFT starts from a learned potential's guess (PET-MAD or PET-OMat) where that lies near the starting structure, and from the starting structure too where the guess goes far. A few collinear magnetic orders are tried wherever a moment survives, and the relaxation keeps the starting symmetry unless such an order lowers it. All this is at 0 K, for perfectly ordered crystals, without zero-point energy, spin–orbit coupling or a Hubbard U.", "caveats": ["The ground state's runs didn't search the filling of the open d or f shell, so a state of lower energy, perhaps with a gap, may have been missed."]}, "notes": ["Eu's 4f electrons are in the valence. Functionals often place such levels poorly, and we haven't tested revPBE+D3 on them."], "values": {"volume_Å3_per_atom": 24.51, "density_g_per_cm3": 7.0, "formation_energy_eV_per_atom": -1.452, "band_gap_eV": 0.0, "magnetic_order": "antiferromagnetic", "net_spin_moment_μB_per_formula_unit": 0.0, "largest_atomic_spin_moment_μB": 6.68}, "structure": {"cell": {"a": 6.278, "c": 7.463}, "sites": [["Eu", "4a", 0, 0, 0.25], ["Se", "8h", 0.1402, 0.6402, 0]], "relaxed_in": "revPBE+D3", "starting_structure": "a calculated one from the Alexandria database", "before_relaxation": {"space_group": "I4/mcm", "cell": {"a": 6.371, "c": 7.768}, "sites": [["Eu", "4a", 0, 0, 0.25], ["Se", "8h", 0.1379, 0.6379, 0]]}}, "notes_on_the_results": {"notes": ["Relaxed EuSe₂: space group I4/mcm, 6 atoms in the primitive cell, 24.51 Å³ per atom, 7.00 g/cm³", "Neighbours: Eu has 8 Se at 3.06 Å and 2 Eu at 3.73 Å [EuSe₈ square antiprism]. Se has 1 Se at 2.49 Å and 4 Eu at 3.06 Å.", "Formation energy: −1.452 eV per atom, from bcc Eu (space group Im-3m, antiferromagnetic in revPBE+D3) and trigonal Se (space group P3_121).", "Magnetism: undecided, since the lowest states are too close to rank with confidence. One has a net moment of 7.0 μB per formula unit, and the results here are for another, which is antiferromagnetic, with no net moment. Spins are parallel out to 3.73 Å, and opposed in 1/4 of the Eu–Eu pairs at 4.44 Å and in 1/4 at 5.80 Å. The spins form (110) layers 4.4 Å apart, two up and two down. The pairs that Se bridges at over 140° are Eu–Se–Eu at 5.80 Å (143°), 1/4 opposed. The moments within atomic spheres, whose radii are about 0.4 of each atom's shortest bond and so grow with it, are Eu ±6.68; Se ±0.06 and 0.00 μB.", "This is the lowest state found from nine collinear starts. On the structure relaxed from parallel spins, rougher runs with fewer k-points give the states these energies in meV per Eu, by the share of Eu–Eu pairs that are opposed: this order (none at 3.73 Å, 1/4 at 4.44 Å and 1/4 at 5.80 Å), −2.2; none at 3.73 Å, half at 4.44 Å and half at 5.80 Å, −0.5; parallel, 0; none at 3.73 Å, all at 4.44 Å and all at 5.80 Å, +2.3. With each relaxed and with the full k-points, this state lies 2.7 meV per Eu below parallel spins. The list leaves out further states, from +2.8 up.", "This order strains the crystal by up to 0.9%, which is averaged out in the structure above.", "Band gap (revPBE+D3): none, so it is a metal. The density of states at the Fermi level, averaged over about 0.1 eV, is 0.35 per eV per atom."]}, "run_times": {"this_calculation": ["The learned potential PET-OMat, first guess at the structure, which DFT may not use (6 atoms): 10 s on 4 vCPUs (AMD EPYC).", "revPBE+D3 single point, 11 runs (spin-polarised): from 6 s (6 atoms, 75 k-points) to 50 s (24 atoms, 64 k-points, light settings) on 4 vCPUs, summing to 3.0 min.", "revPBE+D3 single point, 5 runs (spin-polarised): from 12 s (12 atoms, 108 k-points, light settings) to 49 s (24 atoms, 192 k-points) on 16 vCPUs, summing to 1.9 min.", "revPBE+D3 relaxation (6 atoms, 7×7×7 k-mesh, spin-polarised, 6 steps): 16 s on 4 vCPUs (AMD EPYC).", "revPBE+D3 relaxation (24 atoms, 192 k-points, spin-polarised, 8 steps): 1.7 min on 16 vCPUs (Intel Xeon).", "revPBE+D3 single point with band energies (24 atoms, 192 k-points, bands at 94 k-points, spin-polarised): 69 s on 16 vCPUs (AMD EPYC).", "s-dftd3, D3 dispersion energies at several volumes (6 atoms): 2 s on 4 vCPUs (AMD EPYC).", "Together these used 89 vCPU-minutes."]}}